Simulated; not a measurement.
{"material": "amorphous P₀.₉Er₀.₁O₂.₄ on Si", "family": "amorphous insulators on silicon, germanium and other cubic channels", "design": {"channel": "Si", "host": "P", "guest": "Er", "share": 0.1, "nitrogen": 0}, "what": "band alignment of amorphous P₀.₉Er₀.₁O₂.₄ and Si(001), as the mean of 10 stacks", "method": "A stack is periodic, with two abrupt interfaces on Si(001), and has no native oxide, interlayer, hydrogen or fixed charge. The insulator has just enough extra anions to take the electrons of the faces' cut bonds. The insulator was melted and quenched between the faces by the learned potential PET-MAD, with every mass set to 25 u, under restraints that keep the channel whole, its back bonds free of anions, the anions apart and the film unpolarised. Then r²SCAN relaxed it for up to about eight steps at one k-point, with the channel's inner planes held, and lined up the two sides by the potentials at their atoms. The insulator's edges are medians over 6 cells of the glass alone, which PET-MAD quenched and r²SCAN relaxed. They are from PBE0 with 1/ε∞ of exact exchange, in one snapshot of PET-MAD's zero-point and 300 K vibrations. The channel's edges are HSE06's at r²SCAN's lattice, with the valence edge raised as spin–orbit coupling raises r²SCAN's. The code is our DFT code, but for the channel's lattice and spin–orbit shift and the glass's ε∞, which are VASP's. The optical permittivity is from r²SCAN in VASP.", "check_against_measurements": {"summary": "This method failed its check, against internal photoemission from one group on 12 channels and photoemission from seven groups on silicon. Between channels, a change in the insulator's conduction edge over the channel's valence edge was 0.68 eV off (root mean square), where 0.5 was allowed and predicting no change gives 0.70. A change of insulator was 0.69 eV off for electrons, against 0.64, and 0.87 for holes, against 0.92. Without silica, both were about twice as far off as predicting no change. Against internal photoemission, the conduction edges of insulators other than silica lay 0.5 eV too low on silicon, on average, and 0.5 eV too high on germanium. Barriers for holes were 0.7 eV too high on average, and Al₂O₃'s and HfO₂'s on silicon 0.9 to 2.3 eV too high. Nine of the alloy channels weren't compared, SiGe among them. The channel's gap, which the barrier for electrons subtracts, is unchecked, as are the density, the permittivity and the bonds.", "properties": {}}, "known_limit": "Where our DFT code holds a lanthanide's 4f shell in the core, it uses pslibrary's PAW files with an added f projector. That projector was set by agreement with VASP, so a repeat in VASP isn't wholly independent.", "caveats": ["The potential feels no long-range field, and it sets where the ions near the interface end up, and so the interface's dipole. Melting eight pairs again in r²SCAN moved their mean barriers by up to 0.7 eV, and the standard errors leave that out.", "A stack has a gap if r²SCAN gives it over 0.3 eV at its one k-point. The others are averaged in, and the mean is unsound if they are the majority.", "The learned potential treated Er as Y. DFT has Er with its 4f shell in the core, so the edges leave out any 4f levels.", "By our own rule, a cell is partly crystallised if its cations' strongest Bragg peak is over half a perfect crystal's. Glassy ones have 0.15 to 0.4 of it, and some lie between.", "The hybrid's gaps of these glasses can miss those of real films by about 2 eV either way. Silica's is 9.9 eV against a measured 8.9 (Afanas'ev and Stesmans, 2000)."], "percent_of_stacks_with_a_gap": 20.0, "channel_gap_ev": 1.117, "values": {"electron_barrier_ev": null, "hole_barrier_ev": null, "insulator_gap_ev": 9.125, "density_g_cm3": 2.338, "optical_permittivity": 2.056}, "standard_errors_of_sampling": {"electron_barrier_ev": 0.256, "hole_barrier_ev": 0.265, "insulator_gap_ev": 0.212, "density_g_cm3": 0.078, "optical_permittivity": 0.05}, "standard_deviation_between_stacks_ev": 0.666, "with_the_glass_edges_from": {"r2scan": {"electron_barrier_ev": null, "hole_barrier_ev": null}, "hse06": {"electron_barrier_ev": null, "hole_barrier_ev": null}, "dielectric_dependent_pbe0_at_rest": {"electron_barrier_ev": null, "hole_barrier_ev": null}}, "partly_crystallised_but_counted_with_the_rest": {"stacks": "0 of 10", "cells_of_the_glass": "0 of 6"}, "definitions": "The barrier for holes is the channel's valence edge less the insulator's, and that for electrons is the insulator's conduction edge less the channel's. By our own rule, the glass's valence edge passes over one filled level for every 20 anions, which in oxides usually puts it 0.2 to 0.7 eV under the highest, and with nitrogen can put it further. Its conduction edge passes over up to as many empty levels that are spread over fewer than ten atoms.", "notes_on_the_results": {"why_null": "Most of this design's stacks have no gap, so charge can cross their interfaces and pin the line-up. The mean barriers are left null, as are those of each stack with no gap."}, "run_times": ["r²SCAN and HSE06 on the channel's crystal in our DFT code (8 atoms): 26 s on 16 vCPUs (Intel Xeon).", "melt, quench and vibrations of the glass with PET-MAD, 6 runs (109 atoms): 1,212 to 2,873 s each on 4 vCPUs (AMD EPYC, Intel Xeon).", "r²SCAN relaxation of the glass in our DFT code, 6 runs (109 atoms): 379 to 1,622 s each on 16 vCPUs (AMD EPYC, Intel Xeon).", "levels of the glass in our DFT code, once with HSE06 and twice with dielectric-dependent PBE0, 6 runs (109 atoms): 255 to 710 s each on 16 vCPUs (AMD EPYC, Intel Xeon).", "melt and quench of the insulator on the channel with PET-MAD, 10 runs (226 atoms): 521 to 1,642 s each on 16 vCPUs (AMD EPYC, Intel Xeon).", "r²SCAN relaxation of the stack in our DFT code, 10 runs (226 atoms): 182 to 463 s each on 16 vCPUs (AMD EPYC, Intel Xeon)."]}